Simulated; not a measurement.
{"formula": "Ca2Pd4GeAs3", "space_group": "P-4m2", "property": "optical response and colour of a metal", "method": {"name": "r²SCAN", "program": "our DFT code", "known_error": "In our tests on 21 metals, its reflectance near 633 nm missed the measured one by 4 percentage points in the median, but by 19 to 28 in copper, TiN and AuAl₂, and in an earlier test by 38 in VN."}, "notes": ["The spectrum is that of independent particles, without local fields or spin–orbit coupling. The free electrons' damping isn't calculated, but taken as 0.1 eV. The transitions between bands are smeared by 0.1 eV, and their lifetimes, which would smooth peaks and dips, are left out.", "A reflectance is a flat surface's at normal incidence, and the colour is that of its mirror reflection in daylight. They and ε are means over polarisations. The film is free-standing and has that mean ε, and the sunlight is AM1.5G. The sphere is far smaller than the wavelength, and a value for a range is a mean over photon energy. The dip is the lowest clear local minimum from 390 to 750 nm, and its place is only rough.", "The lowest plasmon is taken as the first energy at which ε₁ rises through zero with an ε₂ under 2, or under 5 if that zero is sharp. The strongest peak of energy loss can lie far higher. Over 8 eV ε₁ often grazes zero, so the plasmon can be many eV wide, and another zero could have counted. Its energy hasn't been tested against measurement."], "values": {"unscreened_plasma_energy_of_free_electrons_eV": 4.42, "least_unscreened_plasma_energy_over_polarisations_eV": 4.22, "polarisation_of_plasmon_and_onset": "none, as they are those of the mean ε", "lowest_plasmon_eV": 14.46, "interband_onset_eV": null, "reflectance_percent": {"450 nm": 30, "550 nm": 58, "633 nm": 65, "650 nm": 66}, "permittivity_at_633_nm": {"ε1": -8.8, "ε2": 9.6}, "dip_in_reflectance": {"wavelength_nm": 420, "reflectance_percent": 25}, "interband_ε2": {"0.5 eV": 59, "0.75 eV": 43, "1 eV": 32, "1.25 eV": 25, "1.5 eV": 19, "2 eV": 8.8, "3 eV": 5.5, "5 eV": 6.5}, "plasmonic_quality_−ε1/ε2_at_633_nm": 0.92, "colour_CIELAB": {"L*": 80, "a*": -1, "b*": 28, "C*": 28}, "sunlight_absorbed_by_an_opaque_piece_percent": 38, "daylight_through_a_10_nm_film_percent": 49, "width_of_hyperbolic_range_eV": 0.0, "absorption_of_a_small_sphere_in_water_um2_per_um3": {"400 to 700 nm": 32, "700 to 1350 nm": 5.2}, "mean_interband_ε2_from_800_to_2500_nm": 34}, "structure": {"cell": {"a": 4.263, "c": 10.424}, "sites": [["Ca", "2g", 0, 0.5, 0.2435], ["Pd", "1a", 0, 0, 0], ["Pd", "1b", 0.5, 0.5, 0], ["Pd", "2g", 0, 0.5, 0.6314], ["Ge", "1c", 0.5, 0.5, 0.5], ["As", "1d", 0, 0, 0.5], ["As", "2g", 0, 0.5, 0.8651]], "relaxed_in": "r²SCAN", "starting_structure": "a calculated one from the Alexandria database"}, "ground_state": {"method": "r²SCAN", "program": "our DFT code", "energy_above_hull_meV_per_atom": 61, "magnetic_order": "none"}, "repeats": [{"of": "a metal's optical spectrum", "report": ["Where the record gives no value, any figure that this repeat has for it isn't a value either.", "Optical spectrum by independent particles, in VASP with r²SCAN, on the structure that r²SCAN relaxed in our DFT code, without local fields or spin–orbit coupling. It takes from our DFT code what the highest bands add to ε₁. The free electrons' damping isn't calculated, but taken as 0.1 eV. VASP smears the transitions by 0.25 eV, against 0.1 in our DFT code, so more of the lowest ones' absorption can show at 0.5 eV.", "The free electrons' plasma energy is 4.26 eV (4.5 across c and 3.8 along c). The plasmon is given for light polarised across c, where the crystal conducts best. That polarisation's ε₁ first rises through zero at 2.62 eV, but with an ε₂ of 5.7 that is too damped to count as a plasmon. The lowest zero that is sharp, or has little loss, is the plasmon at 14.46 eV.", "The transitions between bands give a mean ε₂ of 72 at 0.5 eV, 33 at 1 eV, 9.0 at 2 eV, 5.8 at 3 eV and 6.6 at 5 eV. Up to 8 eV, it has a peak of 7.9 at 3.6 eV. For light polarised across c, their ε₂ is already over 1 at 0.3 eV, the lowest energy that is looked at, so no onset is given. A clear window, in which it stays under 1 just above the plasmon, is looked for only where the plasmon lies under 5 eV.", "At 633 nm (1.96 eV) the mean ε is −8.4 + 9.8i, so that −ε₁/ε₂ is 0.86, and a flat surface reflects 64%, as a mean over polarisations. By axis it reflects 63% across c and 67% along c, a contrast of 4 points.", "It reflects 31% at 450 nm, 55% at 550 nm and 66% at 650 nm, with a dip to 28% at 420 nm. In daylight that is a lightness L* of 79, with a* = 0 (red is positive and green negative) and b* = 26 (yellow is positive and blue negative), for a chroma of 26.", "An opaque piece absorbs 39% of sunlight (AM1.5G), and a free film 10 nm thick, with its ε averaged over directions, would pass 48% of daylight.", "A sphere of it in water, far smaller than the wavelength, has a cross-section for absorption, in μm² for each μm³, of 31 from 400 to 700 nm and 5.4 from 700 to 1350 nm, as means over photon energy. Between 0.5 and 5 eV its most prominent peak is at 2.55 eV, where it is 45 and ε is −3.2 + 4.6i for the polarisation that absorbs most. The sphere's plasmon needs ε₁ near −3.5 and a small ε₂.", "From 800 to 2500 nm the transitions between bands give a mean ε₂ of 37. Within that range their ε₂ is 72 at 0.5 eV, 47 at 0.75 eV, 33 at 1 eV, 26 at 1.25 eV and 19 at 1.5 eV.", "From 5.55 eV to 6.45 eV, ε₁ is negative for one polarisation and positive for another, and that is the widest of several such stretches. But to count as hyperbolic it has to be larger in size than ε₂ in both, and no such range is 0.05 eV wide. Within that stretch it comes nearest at 5.90 eV, where ε is 0.75 + 6.3i across c and −0.51 + 5.8i along c.", "These values are from the mean of the spectra on several k-meshes, whose plasma energies are 4.2, 4.3 and 4.3 eV."]}], "notes_on_the_results": {"notes": ["The free electrons' plasma energy is 4.42 eV (4.5 across c and 4.2 along c). The mean ε₁ first rises through zero at 2.72 eV, but with an ε₂ of 4.6 that is too damped to count as a plasmon. With such a loss a zero counts only if its width is under a fifth of its energy, and this one's width is 0.82 eV. The lowest zero that is sharp, or has little loss, is the plasmon at 14.46 eV. By axis, the lowest plasmons are: none under 8 eV (a zero at 2.62 eV is too damped) across c and 2.84 eV along c.", "Up to 8 eV, the mean ε₂ of the transitions between bands has a local peak of 8.4 at 3.6 eV. It is already over 1 at 0.3 eV, the lowest energy that is looked at, so no onset is given. A clear window, in which it stays under 1 just above the plasmon, is looked for only where the plasmon lies under 5 eV.", "At 633 nm, depending on the polarisation, it reflects 64% across c and 69% along c, a contrast of 6 points by the unrounded values.", "Between 0.5 and 5 eV, a small sphere of it in water absorbs with its most prominent peak at 2.63 eV, where its cross-section for each volume is 49 μm² per μm³ and ε is −2.9 + 3.7i for the polarisation that absorbs most. The sphere's plasmon needs ε₁ near −3.5 and a small ε₂.", "From 5.56 eV to 6.30 eV, ε₁ is negative for one polarisation and positive for another, and that is the widest of several such stretches. But to count as hyperbolic it has to be larger in size than ε₂ in both, and no such range is 0.05 eV wide. Within that stretch it comes nearest at 5.80 eV, where ε is 0.90 + 6.3i across c and −0.76 + 6.1i along c."]}, "run_times": {"this_property": ["Our DFT code, r²SCAN single point with independent-particle optics (10 atoms, 294 k-points, 147-point k-mesh for the optics, 164 bands, k·p interpolation between the k-points): 2.1 min on 4 vCPUs (AMD EPYC)."]}}